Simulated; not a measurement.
{"formula": "Ca5(BO3)3F", "space_group": "Cm", "property": "relaxed structure and ground state", "method": {"name": "PBEsol", "program": "dft", "in_general": "The crystal is relaxed with density functional theory in a plane-wave PAW code, using PBEsol, a GGA functional, with spin. DFT starts from a learned potential's guess (PET-MAD or PET-OMat) where that lies near the starting structure, and from the starting structure too where the guess goes far. A few collinear magnetic orders are tried wherever a moment survives, and the relaxation keeps the starting symmetry unless such an order lowers it. All this is at 0 K, for perfectly ordered crystals, without zero-point energy, spin–orbit coupling, a Hubbard U or long-range dispersion forces."}, "structure": {"cell": {"a": 8.095, "b": 15.995, "c": 3.517, "beta": 100.64}, "sites": [["Ca", "2a", 0, 0, 0], ["Ca", "4b", 0.1117, 0.3822, 0.2908], ["Ca", "4b", 0.2349, 0.178, 0.6356], ["B", "2a", 0.3539, 0, 0.6742], ["B", "4b", 0.4185, 0.3037, 0.0475], ["O", "2a", 0.1808, 0, 0.5853], ["O", "4b", 0.0569, 0.1451, 0.0605], ["O", "4b", 0.2623, 0.3268, 0.8433], ["O", "4b", 0.4307, 0.2272, 0.2348], ["O", "4b", 0.4413, 0.0747, 0.7196], ["F", "2a", 0.7948, 0, 0.3911]], "relaxed_in": "PBEsol", "starting_structure": "a measured one from the Crystallography Open Database", "before_relaxation": {"space_group": "Cm", "cell": {"a": 8.129, "b": 16.051, "c": 3.539, "beta": 100.94}, "sites": [["Ca", "2a", 0, 0, 0], ["Ca", "4b", 0.1125, 0.3825, 0.2958], ["Ca", "4b", 0.2343, 0.1782, 0.6337], ["B", "2a", 0.3556, 0, 0.674], ["B", "4b", 0.42, 0.3043, 0.047], ["O", "2a", 0.1826, 0, 0.581], ["O", "4b", 0.0566, 0.1439, 0.055], ["O", "4b", 0.263, 0.3278, 0.843], ["O", "4b", 0.4359, 0.2293, 0.235], ["O", "4b", 0.444, 0.0737, 0.722], ["F", "2a", 0.7952, 0, 0.388]]}}, "values": {"volume_Å3_per_atom": 12.43, "density_g_per_cm3": 2.94, "formation_energy_eV_per_atom": -3.056, "band_gap_eV": 4.28, "least_direct_gap_eV": 4.28, "magnetic_order": "none"}, "measured": ["Measured at an unlisted temperature: a = 8.129 Å, b = 16.051 Å, c = 3.539 Å and β = 100.94° (Acta Crystallographica C 45, 1861, 1989; COD 2018872). The relaxed volume is 1.3% smaller. In the measured cell, the relaxed fractional coordinates put every atom within 0.05 Å of its measured place."], "notes_on_the_results": {"notes": ["Relaxed Ca₅(BO₃)₃F: space group Cm, 18 atoms in the primitive cell, 12.43 Å³ per atom, 2.94 g/cm³", "Neighbours: Ca1 has 4 O (1 at 2.25, 1 at 2.29 and 2 at 2.37 Å) and 2 F at 2.34 and 2.46 Å [CaO₄F₂ octahedron, angles 81 to 101°]. Ca2 has 5 O at 2.27 to 2.34 Å and 1 F at 2.38 Å [CaO₅F octahedron, angles 80 to 99°]. Ca3 has 8 O (6 at 2.32 to 2.52 and 2 at 2.88 to 3.01 Å). B1 and B2 have 3 O at 1.38 Å. O1 has 1 B at 1.38 Å and 4 Ca (1 at 2.25, 1 at 2.29 and 2 at 2.88 Å). O2, O3 and O5 have 1 B at 1.38 Å and 3 Ca at 2.27 to 2.49 Å. O4 has 1 B at 1.38 Å and 4 Ca (3 at 2.27 to 2.52 and 1 at 3.01 Å). F has 4 Ca (1 at 2.34, 2 at 2.38 and 1 at 2.46 Å). The shortest Ca–B distance is 2.75 Å and Ca–Ca 3.52 Å.", "Formation energy: −3.056 eV per atom, from fcc Ca (space group Fm-3m), α-rhombohedral B (space group R-3m), O₂ molecules and F₂ molecules.", "Magnetism: no moments survive from a start with parallel spins.", "Band gap (PBEsol): 4.28 eV, direct, at Γ."]}, "run_times": {"this_calculation": ["PBEsol single point, 2 runs (18 atoms): 18 s (192 k-points) and 20 s (48 k-points, spin-polarised) on 4 vCPUs (AMD EPYC).", "PBEsol relaxation (18 atoms, 48 k-points, 5 steps): 11 s on 4 vCPUs (AMD EPYC).", "PBEsol single point with band energies (18 atoms, 48 k-points, bands at 94 k-points): 10 s on 16 vCPUs (AMD EPYC).", "PBEsol single point with band energies (18 atoms, 48 k-points, bands at 15 k-points): 10 s on 4 vCPUs (AMD EPYC).", "Together these used 6.6 vCPU-minutes."]}}